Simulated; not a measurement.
{"formula": "ZnGa2Bi2", "space_group": "P4/mbm", "property": "electric field gradients and quadrupole couplings", "method": {"name": "r²SCAN", "program": "dft", "known_error": "In our tests on 74 crystals, 83 quadrupole couplings of various elements lay typically 10% from the measured ones, and within 25% four times in five, though small ones can be far off."}, "notes": ["The gradients are for atoms at rest. Vzz is the tensor's principal value of largest size. A coupling is the size of eQVzz/h, for the isotope's tabulated quadrupole moment Q (Stone, IAEA, INDC(NDS)-0833, 2021, and for Bi arXiv:2503.19488). The gradients are calculated with harder PAW data than usual, which can change the gradients at elements other than Bi by about a tenth.", "Spin–orbit coupling is left out, which can move the gradients at and beside Bi. In our tests it moved some heavy elements' by next to nothing, and Bi's in Bi₂Se₃ by over half."], "caution": "Some of these results are doubtful; see the notes after them.", "structure": {"cell": {"a": 6.58, "c": 5.682}, "sites": [["Zn", "2a", 0, 0, 0], ["Ga", "4g", 0.1368, 0.6368, 0], ["Bi", "4h", 0.2291, 0.7291, 0.5]], "relaxed_in": "r²SCAN", "starting_structure": "a calculated one from the Alexandria database"}, "values": {"sites": {"Zn": {"Vzz_1e21_V_per_m2": 7.9, "asymmetry": 0.0, "isotope": "67Zn", "quadrupole_coupling_size_MHz": 23.3, "highest_NQR_line_MHz": 6.99}, "Ga": {"Vzz_1e21_V_per_m2": 3.91, "asymmetry": 0.56, "isotope": "69Ga", "quadrupole_coupling_size_MHz": 16.2, "highest_NQR_line_MHz": 8.49}, "Bi": {"Vzz_1e21_V_per_m2": -12.3, "asymmetry": 0.03, "Vzz_axis": "along c", "isotope": "209Bi", "quadrupole_coupling_size_MHz": 125, "highest_NQR_line_MHz": 20.9}}}, "ground_state": {"method": "r²SCAN", "program": "dft", "energy_above_hull_meV_per_atom": 177, "magnetic_order": "none"}, "notes_on_the_results": {"notes": ["By Löwdin's projections, Bi's p orbital along the axis of Vzz holds 1.02 electrons, and the two across it 1.02 each on average. These counts move charge from anions to cations, so they compare only between sites with like neighbours, and to about 0.03 electron. In our tests an imbalance of under 0.2 electron followed the gradient poorly.", "At Zn and Ga, a coarser mesh of k-points may change the gradient by up to a quarter, or by 0.04 × 10²¹ V/m² where it is small.", "The remaining notes are on the crystal's structure and ground state.", "The crystal's relaxation moved far from the starting structure."]}, "run_times": {"this_property": ["r²SCAN single point with electric field gradients, 2 runs (10 atoms, 800 eV cutoff): 52 s (768 k-points) and 83 s (1,620 k-points) on 16 vCPUs (Intel Xeon).", "r²SCAN single point (10 atoms, 360 k-points): 40 s on 4 vCPUs (Intel Xeon).", "Together these used 39 vCPU-minutes."]}}